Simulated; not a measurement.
{"formula": "Sr4Sn4O11", "space_group": "P1", "property": "electronic permittivity and Born charges", "method": {"name": "HSE06 perturbation theory, with the ions held, on the structure from r²SCAN", "program": "dft", "known_error": "In our tests of HSE06 on 19 crystals without moments, the electronic permittivity was typically 2% from the measured one, and at worst 35% too low."}, "notes": ["The indices and the reflectance, at normal incidence, hold well below the gap and above the vibrations, and the polarisability is by Clausius and Mossotti's relation. A single permittivity is a mean over directions, and the single index and the reflectance follow from the mean electronic permittivity. The principal indices are listed lowest first, and the birefringence is their spread.", "Tensors have x along a and y in the plane of a and b, and a Born tensor is that of the atom at its site's listed position, with a row for each direction of the field. An element's sites are numbered in the structure's order.", "The structure's stability wasn't tested in HSE06.", "The values leave out spin–orbit coupling.", "The remaining notes are on the crystal's structure and ground state.", "The gap of an oxide of Zn, Cd, In or tetravalent Sn in r²SCAN is often half the real one."], "caution": "Some of these results are doubtful; see the notes after them.", "structure": {"cell": {"a": 5.747, "b": 5.7, "c": 8.214, "alpha": 89.32, "beta": 90.28, "gamma": 88.17}, "sites": [["Sr", "1a", 0, 0, 0], ["Sr", "1a", 0.005, 0.0402, 0.4917], ["Sr", "1a", 0.5056, 0.5621, 0.4919], ["Sr", "1a", 0.5125, 0.5194, 0.0011], ["Sn", "1a", 0.0113, 0.5227, 0.246], ["Sn", "1a", -0.0056, 0.5351, 0.747], ["Sn", "1a", 0.491, 0.0545, 0.7406], ["Sn", "1a", 0.5094, 0.0286, 0.2449], ["O", "1a", 0.0768, 0.531, -0.0051], ["O", "1a", 0.2262, 0.8054, 0.2761], ["O", "1a", 0.2371, 0.7741, 0.7084], ["O", "1a", 0.2952, 0.3114, 0.2906], ["O", "1a", 0.4427, 0.0465, 0.0028], ["O", "1a", 0.5812, -0.0035, 0.4863], ["O", "1a", 0.7291, 0.7407, 0.2074], ["O", "1a", 0.7179, 0.758, 0.7822], ["O", "1a", 0.8205, 0.2385, 0.7722], ["O", "1a", 0.7966, 0.2431, 0.2139], ["O", "1a", 0.9478, 0.5096, 0.4964]], "relaxed_in": "r²SCAN", "starting_structure": "a calculated one from the Open Quantum Materials Database"}, "values": {"electronic_permittivity": 4.71, "refractive_index": 2.17, "principal_refractive_indices": [2.078, 2.21, 2.222], "birefringence": 0.144, "reflectance_below_the_gap": 0.136, "electronic_polarisability_Å3_per_formula_unit": 35.5, "electronic_permittivity_tensor": [[4.9, -0.03, 0.04], [-0.03, 4.91, 0.02], [0.04, 0.02, 4.32]], "born_charges_e": [{"site": "Sr1", "mean": 2.51, "tensor": [[2.58, -0.03, -0.1], [-0.12, 2.45, 0.03], [-0.03, -0.04, 2.52]]}, {"site": "Sr2", "mean": 2.56, "tensor": [[2.78, -0.04, 0.06], [-0.22, 2.38, -0.12], [0, 0.01, 2.52]]}, {"site": "Sr3", "mean": 2.52, "tensor": [[2.42, -0.01, 0.11], [0.13, 2.67, -0.04], [0.08, 0.09, 2.45]]}, {"site": "Sr4", "mean": 2.52, "tensor": [[2.51, 0.16, -0.02], [0.27, 2.61, 0.18], [0.09, 0.03, 2.45]]}, {"site": "Sn1", "mean": 4.35, "tensor": [[4.27, 0.19, 0.33], [-0.12, 4.21, -0.02], [-0.29, -0.03, 4.57]]}, {"site": "Sn2", "mean": 4.47, "tensor": [[4.66, -0.22, -0.37], [-0.71, 4.52, 0.07], [0.3, 0.04, 4.22]]}, {"site": "Sn3", "mean": 3.49, "tensor": [[3.48, 0.33, 0.15], [0.81, 3.1, 0.11], [-0.42, 0.32, 3.88]]}, {"site": "Sn4", "mean": 4.42, "tensor": [[4.41, -0.06, -0.34], [0.26, 4.36, 0.08], [0.32, -0.1, 4.5]]}, {"site": "O1", "mean": -2.39, "tensor": [[-2.07, 0.06, 0.23], [0.14, -1.88, -0.21], [0.01, -0.04, -3.23]]}, {"site": "O2", "mean": -2.36, "tensor": [[-2.43, -0.53, -0.07], [-0.76, -2.61, -0.04], [0.05, 0.01, -2.04]]}, {"site": "O3", "mean": -2.56, "tensor": [[-2.31, -0.34, 0.12], [-1.11, -3.65, 0.17], [0.01, -0.02, -1.73]]}, {"site": "O4", "mean": -2.25, "tensor": [[-2.37, 0.48, -0.07], [0.56, -2.41, 0], [0, -0.13, -1.97]]}, {"site": "O5", "mean": -2.4, "tensor": [[-1.81, 0.03, -0.45], [-0.02, -1.75, 0.52], [-0.13, 0.14, -3.65]]}, {"site": "O6", "mean": -2.55, "tensor": [[-2.07, 0.17, 0.66], [0.13, -1.98, -0.66], [0.21, -0.29, -3.59]]}, {"site": "O7", "mean": -2.48, "tensor": [[-2.65, 0.76, 0.03], [0.71, -2.69, -0.14], [-0.06, -0.06, -2.09]]}, {"site": "O8", "mean": -2.39, "tensor": [[-2.64, 0.92, -0.01], [0.81, -2.78, 0.09], [-0.02, 0.08, -1.75]]}, {"site": "O9", "mean": -2.65, "tensor": [[-4.05, -1.22, 0.04], [-0.3, -2.17, 0.05], [-0.09, 0.04, -1.73]]}, {"site": "O10", "mean": -2.34, "tensor": [[-2.63, -0.73, -0.03], [-0.58, -2.43, -0.09], [-0.03, -0.05, -1.97]]}, {"site": "O11", "mean": -2.46, "tensor": [[-2.08, 0.09, -0.26], [0.11, -1.95, 0.02], [0.01, -0.01, -3.36]]}]}, "ground_state": {"method": "r²SCAN", "program": "dft", "energy_above_hull_meV_per_atom": 76, "magnetic_order": "none"}, "notes_on_the_results": {"notes": ["Where the gap without exact exchange is narrow or closed, as it is here, HSE06's electronic permittivity can be far off."]}, "run_times": {"this_property": ["HSE06 single point (19 atoms, 18 k-points): 29 s on 16 vCPUs (Intel Xeon).", "HSE06 DFPT permittivity and Born charges with their ground state (19 atoms, 18 k-points, further k-points of its own for the field's response): 8.8 min on 16 vCPUs (Intel Xeon).", "Together these used 2.5 vCPU-hours."]}}